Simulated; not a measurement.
{"material": "amorphous Ga₂Si₂O₇ on monolayer WSe₂", "family": "amorphous insulators on monolayer channels", "design": {"channel": "WSe2", "host": "Ga", "guest": "Si", "share": 0.5, "nitrogen": 0}, "what": "one periodic stack of amorphous Ga₂Si₂O₇ and monolayer WSe₂, with two interfaces", "formula": "Ga26W12H8O95Se24Si26", "method": "A stack is periodic, with one perfect trigonal prismatic sheet of 12 formula units between the two faces of a film of the insulator. The film was melted and quenched alone by the learned potential PET-MAD, with every mass set to 25 u, and four hydrogens on each face, which extra anions balance (two H₂O in an oxide). Restraints kept it within 21 Å, the anions apart, and each hydrogen on an anion near its face. That potential, with D3's dispersion, laid the sheet on the film and set the stack's height. Then r²SCAN+rVV10 relaxed its atoms for up to about eight steps at Γ, and r²SCAN at one other k-point lined up the sheet and the film's middle by the potentials at their atoms. The insulator's edges are medians over 6 cells of the glass alone, which PET-MAD quenched and r²SCAN relaxed. They are from PBE0 with 1/ε∞ of exact exchange, in one snapshot of PET-MAD's zero-point and 300 K vibrations. The sheet is cut from the 2H crystal, as r²SCAN+rVV10 relaxes that. Its edges are the free sheet's in HSE06, each moved as spin–orbit coupling moves r²SCAN's. The code is our DFT code, but for the crystal, the spin–orbit shifts and the glass's ε∞, which are VASP's.", "check_against_measurements": {"summary": "This method failed its check, against 20 barriers for holes by photoemission on MoS₂ and WS₂ of one or more layers. A change of insulator was 1.31 eV off (root mean square), where 0.5 was allowed and predicting no change gives 1.28. The values were 1.0 eV off, and the worst, one each of TiO₂ and ZnO, 2.5 eV. Three changes of channel on silica were 0.95 eV off, against 0.57. Six conduction edges by internal photoemission were from 0.4 eV too low to 1.4 eV too high. These figures are from before hydrogen was tethered to the anions in the melt. The channel's gap, which the barrier for electrons subtracts, is unchecked, as are the density, the permittivity and the bonds.", "properties": {}}, "caveats": ["The barriers rest on the dipoles of the film's faces, which the potential and the assumed amount of hydrogen set, and the standard errors leave that out. The potential feels no long-range field, and nothing keeps a film unpolarised. So a stack's barriers are for the film's middle, between faces whose own can differ by 2 eV. An insulator that is grown on a sheet may meet it quite differently, and its screening of the sheet's gap isn't included.", "A stack has a gap if r²SCAN gives it over 0.3 eV at its one k-point. The others are averaged in, and the mean is unsound if they are the majority.", "By our own rule, a cell is partly crystallised if its cations' strongest Bragg peak is over half a perfect crystal's. Glassy ones have 0.15 to 0.4 of it, and some lie between.", "The hybrid's gaps of these glasses can miss those of real films by about 2 eV either way. Silica's is 9.9 eV against a measured 8.9 (Afanas'ev and Stesmans, 2000).", "The quick quench leaves defects in some films, such as molecules of water, or silicon with under four anions."], "against_photoemission": "This very pair wasn't compared. In the check's SiO₂ on multilayer WSe₂, the insulator's conduction edge over the channel's valence edge is 0.41 eV below one group's measured value. This design may miss by another amount.", "this_stack": {"electron_barrier_ev": 0.362, "hole_barrier_ev": 4.712, "r2scan_gap_at_one_k_point_ev": 1.526}, "mean_of_all_stacks": {"electron_barrier_ev": 0.275, "hole_barrier_ev": 4.8, "percent_with_a_gap": 100.0}, "partly_crystallised": false, "strongest_bragg_peak_of_the_cations": 0.161, "closest_pair_across_without_hydrogen": {"atoms": "Se–O", "angstrom": 3.04}, "hydrogens_on_no_anion": 0, "oxygens_with_two_or_more_hydrogens": 0, "silicons_with_under_four_anions": 0, "quench_ps": 14.4, "structure_from_learned_potential": {"lattice_angstrom": [[11.424, 0.0, 0.0], [-5.712, 9.894, 0.0], [0.0, 0.0, 27.467]], "sites_fractional": [["W", 0.1725, 0.6785, 0.0561], ["Se", 0.8388, 0.3437, 0.9954], ["Se", 0.8377, 0.344, 0.1167], ["W", 0.3389, 0.0114, 0.0558], ["Se", 0.0055, 0.6772, 0.9956], ["Se", 0.0056, 0.678, 0.1155], ["W", 0.1717, 0.1767, 0.056], ["Se", 0.8382, 0.8434, 0.995], ["Se", 0.8384, 0.8432, 0.1163], ["W", 0.3393, 0.511, 0.0563], ["Se", 0.0056, 0.1774, 0.9954], ["Se", 0.0047, 0.176, 0.1167], ["W", 0.5058, 0.8436, 0.0558], ["Se", 0.1704, 0.5106, 0.9969], ["Se", 0.1718, 0.5109, 0.1166], ["W", 0.5059, 0.344, 0.056], ["Se", 0.1724, 0.0109, 0.995], ["Se", 0.1717, 0.0102, 0.1164], ["W", 0.6713, 0.6771, 0.0558], ["Se", 0.3392, 0.3439, 0.996], ["Se", 0.3389, 0.344, 0.1166], ["W", 0.8385, 0.01, 0.0557], ["Se", 0.5046, 0.6764, 0.9952], ["Se", 0.5055, 0.6775, 0.1166], ["W", 0.6718, 0.1769, 0.0559], ["Se", 0.3388, 0.8442, 0.9954], ["Se", 0.3399, 0.8451, 0.1161], ["W", 0.8379, 0.5102, 0.0559], ["Se", 0.5058, 0.1775, 0.9951], ["Se", 0.5055, 0.1774, 0.1165], ["W", 0.0055, 0.8447, 0.0555], ["Se", 0.672, 0.5105, 0.9952], ["Se", 0.672, 0.5111, 0.1165], ["W", 0.0038, 0.3425, 0.0565], ["Se", 0.6721, 0.0103, 0.9951], ["Se", 0.6722, 0.0102, 0.1164], ["O", 0.8498, 0.8017, 0.3982], ["Si", 0.6747, 0.5, 0.5609], ["O", 0.766, 0.1499, 0.3388], ["Ga", 0.6285, 0.3505, 0.727], ["O", 0.1693, 0.6917, 0.2194], ["Si", 0.908, 0.6164, 0.8388], ["Si", 0.4549, 0.6517, 0.8007], ["Ga", 0.7595, 0.6815, 0.4446], ["O", 0.8239, 0.8337, 0.5854], ["O", 0.3528, 0.4919, 0.8105], ["Ga", 0.0039, 0.9063, 0.3661], ["Si", 0.6519, 0.0427, 0.5692], ["O", 0.8507, 0.066, 0.4424], ["O", 0.684, 0.1545, 0.4333], ["O", 0.0686, 0.0292, 0.4531], ["O", 0.5878, 0.362, 0.5333], ["O", 0.0388, 0.854, 0.6283], ["Si", 0.6898, 0.3338, 0.8172], ["Ga", 0.6194, 0.148, 0.3704], ["O", 0.3525, 0.1379, 0.4212], ["O", 0.1803, 0.9592, 0.3635], ["O", 0.2924, 0.8812, 0.4331], ["Ga", 0.4743, 0.8368, 0.6517], ["Ga", 0.3338, 0.4921, 0.3324], ["Si", 0.0499, 0.3404, 0.7178], ["Ga", 0.1591, 0.823, 0.6629], ["O", 0.1064, 0.4199, 0.6664], ["O", 0.9793, 0.1143, 0.5255], ["O", 0.0619, 0.3036, 0.4187], ["Si", 0.4033, 0.7899, 0.8478], ["O", 0.5082, 0.4016, 0.6882], ["Ga", 0.8833, 0.2493, 0.442], ["O", 0.5059, 0.7286, 0.8548], ["O", 0.3221, 0.7828, 0.5348], ["Si", 0.9368, 0.0198, 0.4774], ["O", 0.3311, 0.5549, 0.3942], ["Ga", 0.9596, 0.5438, 0.7355], ["O", 0.6087, 0.4112, 0.7927], ["O", 0.8055, 0.5234, 0.5917], ["Si", 0.2397, 0.6907, 0.58], ["Si", 0.5687, 0.7506, 0.2774], ["O", 0.8817, 0.6287, 0.2137], ["O", 0.2805, 0.4845, 0.9013], ["O", 0.751, 0.9279, 0.7289], ["O", 0.1611, 0.31, 0.7431], ["Si", 0.906, 0.8644, 0.6361], ["O", 0.1556, 0.5669, 0.4659], ["O", 0.5863, 0.6592, 0.7725], ["O", 0.381, 0.74, 0.7886], ["O", 0.0207, 0.4342, 0.7524], ["O", 0.0165, 0.0469, 0.7424], ["O", 0.3068, 0.0959, 0.526], ["O", 0.4819, 0.1781, 0.7029], ["Ga", 0.7755, 0.9897, 0.3429], ["Si", 0.4553, 0.07, 0.8385], ["O", 0.0168, 0.6883, 0.8821], ["Si", 0.1948, 0.4281, 0.6194], ["O", 0.9465, 0.5312, 0.3103], ["O", 0.6658, 0.9905, 0.5157], ["O", 0.805, 0.6756, 0.8428], ["Si", 0.6608, 0.4502, 0.3537], ["O", 0.4925, 0.9424, 0.7029], ["O", 0.6871, 0.324, 0.3423], ["O", 0.5991, 0.5577, 0.5948], ["Si", 0.8957, 0.0435, 0.7095], ["O", 0.6332, 0.8982, 0.3893], ["O", 0.2119, 0.7245, 0.3244], ["O", 0.2847, 0.3095, 0.4502], ["O", 0.4452, 0.0348, 0.3586], ["O", 0.922, 0.0037, 0.655], ["O", 0.2828, 0.5812, 0.5975], ["Ga", 0.2778, 0.6943, 0.2678], ["O", 0.9154, 0.1933, 0.7075], ["O", 0.3101, 0.3943, 0.6338], ["O", 0.8027, 0.7348, 0.6733], ["O", 0.3518, 0.5294, 0.4994], ["O", 0.5601, 0.1094, 0.571], ["Si", 0.7397, 0.7675, 0.5384], ["O", 0.7898, 0.4785, 0.7022], ["O", 0.7136, 0.8759, 0.2918], ["O", 0.7126, 0.2785, 0.7668], ["O", 0.2582, 0.9393, 0.7093], ["O", 0.4346, 0.0406, 0.7814], ["O", 0.9628, 0.0463, 0.3483], ["Ga", 0.5084, 0.7127, 0.3926], ["O", 0.0867, 0.3288, 0.5789], ["Si", 0.0603, 0.6799, 0.3365], ["O", 0.9369, 0.3203, 0.5069], ["O", 0.5069, 0.6521, 0.328], ["O", 0.0246, 0.3312, 0.3145], ["O", 0.2656, 0.7055, 0.8793], ["O", 0.2706, 0.2704, 0.8714], ["Ga", 0.65, 0.9807, 0.4514], ["Si", 0.2263, 0.1262, 0.8461], ["Ga", 0.0189, 0.5139, 0.5132], ["O", 0.8132, 0.1565, 0.5828], ["Si", 0.4889, 0.661, 0.4889], ["Si", 0.9493, 0.2243, 0.5518], ["O", 0.5147, 0.6894, 0.6729], ["O", 0.7579, 0.5276, 0.404], ["O", 0.2462, 0.5141, 0.28], ["Ga", 0.2871, 0.7517, 0.4706], ["Ga", 0.8808, 0.3476, 0.333], ["Si", 0.4153, 0.0155, 0.7235], ["O", 0.5163, 0.4916, 0.8753], ["Ga", 0.8601, 0.6234, 0.2772], ["O", 0.8163, 0.4493, 0.8474], ["O", 0.4637, 0.7734, 0.4569], ["O", 0.8257, 0.861, 0.4915], ["O", 0.0273, 0.6596, 0.3945], ["O", 0.3257, 0.0698, 0.8624], ["O", 0.459, 0.7911, 0.2607], ["O", 0.0738, 0.0259, 0.8643], ["Si", 0.3985, 0.2429, 0.6703], ["O", 0.5124, 0.4117, 0.3691], ["Si", 0.3149, 0.9928, 0.3934], ["Ga", 0.4651, 0.1916, 0.5574], ["O", 0.5854, 0.7327, 0.5345], ["O", 0.2878, 0.791, 0.629], ["O", 0.6037, 0.919, 0.6075], ["Ga", 0.2275, 0.4448, 0.4483], ["O", 0.5893, 0.211, 0.853], ["Ga", 0.8564, 0.5977, 0.651], ["O", 0.8937, 0.393, 0.4018], ["Ga", 0.0666, 0.2342, 0.3571], ["O", 0.9022, 0.5464, 0.4781], ["Ga", 0.4826, 0.5233, 0.6437], ["O", 0.0252, 0.6507, 0.6791], ["Si", 0.3586, 0.4318, 0.8644], ["Ga", 0.3546, 0.2864, 0.3937], ["Ga", 0.2432, 0.1406, 0.4769], ["O", 0.2504, 0.176, 0.6938], ["O", 0.2474, 0.1568, 0.7884], ["O", 0.978, 0.6492, 0.7863], ["O", 0.9899, 0.7672, 0.3152], ["O", 0.4051, 0.2166, 0.6155], ["O", 0.5795, 0.6517, 0.2371], ["O", 0.7382, 0.6293, 0.5167], ["Si", 0.9023, 0.5318, 0.4208], ["Ga", 0.6685, 0.7545, 0.7118], ["O", 0.5814, 0.6462, 0.443], ["Si", 0.1698, 0.1728, 0.7422], ["O", 0.0787, 0.606, 0.5691], ["O", 0.699, 0.5461, 0.3067], ["O", 0.252, 0.3046, 0.3436], ["O", 0.4675, 0.9458, 0.8616], ["Ga", 0.6353, 0.5659, 0.8252], ["H", 0.2221, 0.7376, 0.1909], ["H", 0.9756, 0.6519, 0.2095], ["H", 0.1477, 0.4433, 0.2876], ["H", 0.6119, 0.595, 0.2505], ["H", 0.2075, 0.4111, 0.9187], ["H", 0.0309, 0.9305, 0.8577], ["H", 0.2517, 0.616, 0.8881], ["H", 0.1055, 0.6968, 0.8789]]}, "structure_after_r2scan": {"lattice_angstrom": [[11.424, 0.0, 0.0], [-5.712, 9.894, 0.0], [0.0, 0.0, 27.467]], "sites_fractional": [["W", 0.1686, 0.6956, 0.0547], ["Se", 0.8346, 0.3607, 0.9935], ["Se", 0.8337, 0.3606, 0.1154], ["W", 0.3348, 0.028, 0.0543], ["Se", 0.0015, 0.6943, 0.9936], ["Se", 0.0014, 0.6949, 0.1145], ["W", 0.1682, 0.194, 0.0545], ["Se", 0.8346, 0.8606, 0.9929], ["Se", 0.8341, 0.8604, 0.1149], ["W", 0.3352, 0.5277, 0.0544], ["Se", 0.0021, 0.195, 0.9935], ["Se", 0.0008, 0.1932, 0.1152], ["W", 0.5015, 0.8606, 0.054], ["Se", 0.1665, 0.5283, 0.9949], ["Se", 0.1683, 0.5273, 0.1152], ["W", 0.502, 0.3607, 0.0543], ["Se", 0.1684, 0.0281, 0.9933], ["Se", 0.1678, 0.0273, 0.1152], ["W", 0.6677, 0.6941, 0.0539], ["Se", 0.3354, 0.3603, 0.994], ["Se", 0.3353, 0.361, 0.1152], ["W", 0.8347, 0.0271, 0.054], ["Se", 0.5007, 0.6935, 0.993], ["Se", 0.5017, 0.6945, 0.115], ["W", 0.6679, 0.194, 0.0542], ["Se", 0.3346, 0.8615, 0.9935], ["Se", 0.3364, 0.8622, 0.1152], ["W", 0.8342, 0.5271, 0.0543], ["Se", 0.5015, 0.1941, 0.9933], ["Se", 0.5016, 0.1944, 0.1151], ["W", 0.0013, 0.8615, 0.054], ["Se", 0.6683, 0.5273, 0.9931], ["Se", 0.6674, 0.5277, 0.1148], ["W", 0.0001, 0.3602, 0.0548], ["Se", 0.6681, 0.0275, 0.9932], ["Se", 0.6683, 0.027, 0.1148], ["O", 0.8508, 0.7958, 0.3999], ["Si", 0.6788, 0.4917, 0.5587], ["O", 0.7644, 0.1421, 0.34], ["Ga", 0.6362, 0.3641, 0.7238], ["O", 0.1569, 0.6861, 0.2258], ["Si", 0.9081, 0.6321, 0.8313], ["Si", 0.4461, 0.6534, 0.8025], ["Ga", 0.7586, 0.673, 0.4451], ["O", 0.8247, 0.8181, 0.5874], ["O", 0.3409, 0.4942, 0.8092], ["Ga", 0.0034, 0.8992, 0.3669], ["Si", 0.6551, 0.0378, 0.5692], ["O", 0.8524, 0.06, 0.4437], ["O", 0.6853, 0.1477, 0.4348], ["O", 0.0684, 0.0216, 0.4553], ["O", 0.5844, 0.3553, 0.5311], ["O", 0.0005, 0.7913, 0.6389], ["Si", 0.709, 0.3511, 0.815], ["Ga", 0.6196, 0.1419, 0.3721], ["O", 0.3528, 0.132, 0.4241], ["O", 0.1811, 0.9577, 0.3656], ["O", 0.287, 0.8745, 0.4357], ["Ga", 0.4746, 0.8342, 0.652], ["Ga", 0.3332, 0.4855, 0.3331], ["Si", 0.0647, 0.3359, 0.719], ["Ga", 0.1575, 0.7969, 0.6725], ["O", 0.1304, 0.4179, 0.6688], ["O", 0.9825, 0.1112, 0.5268], ["O", 0.0619, 0.2978, 0.4201], ["Si", 0.4037, 0.7956, 0.8508], ["O", 0.5083, 0.4031, 0.6891], ["Ga", 0.8844, 0.2434, 0.4438], ["O", 0.4983, 0.7255, 0.8571], ["O", 0.3191, 0.7805, 0.5364], ["Si", 0.937, 0.0135, 0.4794], ["O", 0.3301, 0.5493, 0.395], ["Ga", 0.9366, 0.5056, 0.735], ["O", 0.6124, 0.4122, 0.7907], ["O", 0.8141, 0.5097, 0.5844], ["Si", 0.2404, 0.688, 0.5818], ["Si", 0.5683, 0.7421, 0.278], ["O", 0.8349, 0.6313, 0.2169], ["O", 0.2689, 0.4814, 0.899], ["O", 0.7524, 0.9359, 0.7295], ["O", 0.1693, 0.3007, 0.7464], ["Si", 0.8825, 0.8342, 0.6423], ["O", 0.1559, 0.561, 0.4687], ["O", 0.576, 0.6604, 0.7738], ["O", 0.3799, 0.7488, 0.791], ["O", 0.0306, 0.4262, 0.7533], ["O", 0.02, 0.0379, 0.7431], ["O", 0.3033, 0.0918, 0.5291], ["O", 0.4848, 0.1815, 0.7061], ["Ga", 0.775, 0.9825, 0.3433], ["Si", 0.4756, 0.0804, 0.8384], ["O", 0.0296, 0.7269, 0.8684], ["Si", 0.2066, 0.4259, 0.6188], ["O", 0.9452, 0.5254, 0.3107], ["O", 0.6715, 0.984, 0.5164], ["O", 0.7995, 0.6833, 0.8359], ["Si", 0.6608, 0.4443, 0.3568], ["O", 0.4961, 0.946, 0.7015], ["O", 0.6869, 0.318, 0.3449], ["O", 0.6123, 0.5548, 0.5948], ["Si", 0.9016, 0.0378, 0.7096], ["O", 0.6342, 0.8911, 0.3904], ["O", 0.2124, 0.7162, 0.3272], ["O", 0.2823, 0.3027, 0.4517], ["O", 0.4451, 0.0268, 0.362], ["O", 0.9262, 0.9863, 0.6566], ["O", 0.2856, 0.5791, 0.5968], ["Ga", 0.276, 0.689, 0.2689], ["O", 0.932, 0.1911, 0.7042], ["O", 0.3276, 0.3962, 0.6277], ["O", 0.7706, 0.7228, 0.6791], ["O", 0.3528, 0.5237, 0.5], ["O", 0.5639, 0.1052, 0.568], ["Si", 0.7393, 0.7577, 0.54], ["O", 0.7913, 0.473, 0.6905], ["O", 0.7139, 0.866, 0.2932], ["O", 0.7543, 0.3226, 0.7626], ["O", 0.2597, 0.9364, 0.7109], ["O", 0.445, 0.0403, 0.782], ["O", 0.9617, 0.0393, 0.3498], ["Ga", 0.5081, 0.7061, 0.3928], ["O", 0.0895, 0.3264, 0.5805], ["Si", 0.0603, 0.6724, 0.3376], ["O", 0.938, 0.3152, 0.5087], ["O", 0.5071, 0.6428, 0.3288], ["O", 0.0225, 0.324, 0.3166], ["O", 0.2634, 0.7146, 0.8812], ["O", 0.2564, 0.2659, 0.8662], ["Ga", 0.6524, 0.9743, 0.4522], ["Si", 0.2374, 0.1245, 0.8458], ["Ga", 0.0187, 0.5088, 0.5161], ["O", 0.8155, 0.1512, 0.5842], ["Si", 0.4896, 0.6557, 0.4895], ["Si", 0.9523, 0.2205, 0.5535], ["O", 0.5079, 0.6884, 0.6734], ["O", 0.7578, 0.5199, 0.4075], ["O", 0.2444, 0.5076, 0.2814], ["Ga", 0.2874, 0.7461, 0.4721], ["Ga", 0.8789, 0.3414, 0.3339], ["Si", 0.4192, 0.0171, 0.7245], ["O", 0.5043, 0.4842, 0.8713], ["Ga", 0.8589, 0.6197, 0.2795], ["O", 0.8253, 0.4688, 0.8479], ["O", 0.4634, 0.7681, 0.4582], ["O", 0.827, 0.856, 0.4942], ["O", 0.0256, 0.652, 0.3956], ["O", 0.3592, 0.1, 0.8633], ["O", 0.4574, 0.784, 0.2646], ["O", 0.0936, 0.0069, 0.8645], ["Si", 0.4025, 0.2429, 0.671], ["O", 0.5123, 0.4039, 0.3728], ["Si", 0.3139, 0.9872, 0.3959], ["Ga", 0.4666, 0.1864, 0.5573], ["O", 0.5854, 0.7248, 0.5356], ["O", 0.2888, 0.7876, 0.6308], ["O", 0.6044, 0.9147, 0.6078], ["Ga", 0.2275, 0.4395, 0.4492], ["O", 0.6195, 0.2165, 0.8467], ["Ga", 0.8945, 0.5876, 0.6412], ["O", 0.894, 0.3864, 0.4034], ["Ga", 0.0661, 0.2275, 0.3584], ["O", 0.9046, 0.541, 0.4801], ["Ga", 0.4964, 0.5295, 0.6438], ["O", 0.0429, 0.6165, 0.6795], ["Si", 0.3456, 0.4279, 0.8621], ["Ga", 0.3529, 0.2786, 0.3955], ["Ga", 0.2418, 0.1349, 0.4787], ["O", 0.2516, 0.1725, 0.6921], ["O", 0.2551, 0.1436, 0.787], ["O", 0.9571, 0.6374, 0.7763], ["O", 0.993, 0.763, 0.3168], ["O", 0.4215, 0.2155, 0.6174], ["O", 0.5724, 0.6473, 0.2351], ["O", 0.7377, 0.6219, 0.5154], ["Si", 0.9034, 0.5249, 0.4229], ["Ga", 0.6582, 0.7597, 0.7158], ["O", 0.5822, 0.6423, 0.4435], ["Si", 0.1743, 0.1621, 0.7427], ["O", 0.0779, 0.6026, 0.5724], ["O", 0.7034, 0.5466, 0.3126], ["O", 0.2514, 0.2983, 0.3456], ["O", 0.4769, 0.9528, 0.8637], ["Ga", 0.6284, 0.5642, 0.8239], ["H", 0.1845, 0.6919, 0.1923], ["H", 0.9196, 0.6638, 0.1996], ["H", 0.1464, 0.4372, 0.288], ["H", 0.6451, 0.6278, 0.2323], ["H", 0.1963, 0.4093, 0.917], ["H", 0.0722, 0.9132, 0.8662], ["H", 0.245, 0.6235, 0.8902], ["H", 0.1095, 0.7176, 0.8717]]}, "definitions": "The barrier for holes is the channel's valence edge less the insulator's, and that for electrons is the insulator's conduction edge less the channel's. By our own rule, the glass's valence edge passes over one filled level for every 20 anions, which in oxides usually puts it 0.2 to 0.7 eV under the highest, and with nitrogen can put it further. Its conduction edge passes over up to as many empty levels that are spread over fewer than ten atoms.", "run_times": ["r²SCAN and HSE06 on the channel in our DFT code, 2 runs (3 to 12 atoms): 24 to 45 s each on 16 vCPUs (AMD EPYC, Intel Xeon).", "melt, quench and vibrations of the glass with PET-MAD, 6 runs (121 atoms): 2,472 to 2,570 s each on 4 vCPUs (AMD EPYC).", "r²SCAN relaxation of the glass in our DFT code, 6 runs (121 atoms): 271 to 536 s each on 16 vCPUs (AMD EPYC, Intel Xeon).", "levels of the glass in our DFT code, once with HSE06 and twice with dielectric-dependent PBE0, 6 runs (121 atoms): 306 to 722 s each on 16 vCPUs (AMD EPYC).", "melt and quench of the film with PET-MAD, 16 runs (155 atoms): 1,133 to 2,859 s each on 4 vCPUs (AMD EPYC, Intel Xeon).", "relaxation of the sheet on the film with PET-MAD and D3, 16 runs (191 atoms): 289 to 915 s each on 4 vCPUs (AMD EPYC, Intel Xeon).", "r²SCAN+rVV10 relaxation of the stack in our DFT code, 16 runs (191 atoms): 80 to 355 s each on 16 vCPUs (AMD EPYC, Intel Xeon)."]}